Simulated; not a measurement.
{"formula": "SrAuAl2", "space_group": "Cmcm", "property": "orbital make-up of the electronic states", "method": {"name": "r²SCAN, with Löwdin's projections of the states", "program": "our DFT code", "known_error": "In our tests on 61 crystals, our DFT code and VASP agreed within 0.05 eV on a centre and 1 point on a share nine times in ten, but another choice of orbitals often changes a share by 10 to 60% of itself, and typically moves a centre by 0.1 eV, or by 0.3 for an early metal's d and 0.7 for a metal's p."}, "notes": ["Our DFT code projects the states on free atoms' orbitals, made orthogonal by Löwdin's method, and our own script averages over energy, so counts and shares are approximate.", "A shell's centre is the mean energy of the middle 80% of its filled states, over all its element's atoms, and its marks are the means around their 10% and 90% points. Its count includes its share of the bonds, so a formally empty shell has one too.", "Energies are from the Fermi level, and states are counted down to −12 eV, or −17 for Al 3p. A shell may have gaps between its marks, so its centre is a mean and needn't be a level. Weight in a distant band can pull a mark far out, and the centre too.", "Densities of states are of both spins, and are converged to about 5%, except beside narrow peaks and in dips. Those at the Fermi level are averaged over about 0.1 eV, so beside a steep edge they take in its tail.", "The rest of the states lies in shells that aren't named, such as most elements' outer s, or in no orbital, as between the atoms. Most metals' empty p shells aren't projected on, so their neighbours' counts and shares take in part of that weight.", "The empty d shell of Sr is projected on for the shares, and not for the counts.", "The d shell of Sr is wide enough to take in part of the neighbours' states, so its weight at the Fermi level can be too high.", "These states are calculated without spin–orbit coupling, which would split Au 5d."], "structure": {"cell": {"a": 4.286, "b": 11.657, "c": 7.36}, "sites": [["Sr", "4c", 0, 0.0523, 0.25], ["Au", "4c", 0, 0.7776, 0.25], ["Al", "8f", 0, 0.3294, 0.0605]], "relaxed_in": "r²SCAN", "starting_structure": "a calculated one from the Alexandria database"}, "values": {"filled_shells": {"Au 5d": {"electrons_per_atom": 9.6, "centre_eV": -5.82, "lower_mark_eV": -6.8, "upper_mark_eV": -4.7}, "Al 3p": {"electrons_per_atom": 2.6, "centre_eV": -2.81, "lower_mark_eV": -7.0, "upper_mark_eV": -0.5}}, "states_at_the_fermi_level_per_eV_per_atom": 0.36, "mean_states_per_eV_per_atom_in_ranges_from_the_fermi_level": {"−1.5 to 0 eV": 0.45, "−0.3 to 0 eV": 0.4, "0 to 0.3 eV": 0.29, "0 to 1.5 eV": 0.3}, "shares_at_the_fermi_level_percent": {"Al 3p": 49, "Sr 4d": 31, "Au 5d": 5, "the rest": 15}, "states_at_the_fermi_level_per_eV_per_atom_of_its_element": {"Sr 4d": 0.44, "Au 5d": 0.068, "Al 3p": 0.35}}, "ground_state": {"method": "r²SCAN", "program": "our DFT code", "energy_above_hull_meV_per_atom": 16, "magnetic_order": "none"}, "notes_on_the_results": {"notes": ["Within 1.5 eV of the Fermi level the density of states, per eV and atom and averaged over about 0.1 eV, is highest (0.54) at −1.40 eV. It stays above half of that from −2.88 to +0.23 eV, which reaches beyond those 1.5 eV. Within 1.5 eV of the Fermi level it is lowest (0.22) at +0.65 eV."]}, "run_times": {"this_property": ["Our DFT code, r²SCAN single point with density of states, 2 runs (8 atoms, 405 k-points, 2,304-point k-mesh for the density of states): 12 to 18 s each on 16 vCPUs (AMD EPYC).", "Of these, the runs added for the analysis of the shells (methods run: r²SCAN) used 4.8 vCPU-minutes.", "Of these, the runs added for the analysis of the Fermi level (methods run: r²SCAN) used 3.2 vCPU-minutes.", "A calculation may also rest on runs that weren't added for it."]}}